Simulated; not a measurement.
{"material": "rutile TiO₂ with 1 Bi for Ti and 1 interstitial H in 8 formula units, in the lowest arrangement found, stress-free", "wanted": "its permittivity, soft modes and gap, as a capacitor's dielectric", "series": ["rutile TiO₂ with 1 M for Ti and 1 interstitial H in 8 formula units, in the lowest arrangement found, stress-free: M changes", "rutile TiO₂ with n times 1 Bi for Ti and 1 interstitial H, in the lowest arrangement found, stress-free: the share changes", "rutile TiO₂ with 1 Bi for Ti in 8 formula units, made neutral, in the lowest arrangement found, stress-free: what makes it neutral changes"], "method": "Plane-wave PAW DFT in VASP 6.6.1 (a patched build, r10), at 0 K and without spin, in a neutral periodic cell, Ti₇BiHO₁₆. It has a cutoff of 600 eV, mostly the GW potentials, a correction for Pulay stress, and 16 k-points, moved a quarter of a step off Γ. The learned potential PET-MAD relaxed all 5 distinct arrangements of the added and missing atoms. It then searched for distortions from 184 shaken starts, and PBEsol relaxed its lowest 4 minima and went on from the lowest. The arrangements had two searches, of which the second and longer favoured symmetric ones, and replaced the first only if PBEsol put it 3 meV per formula unit lower. Each functional relaxed the atoms and the lattice itself, and went on downhill wherever a vibration at Γ was unstable, alone or with a strain, whose stiffness was taken from the learned potential. So only distortions with this cell's period were tried. Force constants are by central differences: along all 72 directions in PBEsol, and along the soft and polar ones (13 in r²SCAN+rVV10 and 15 in the LDA) in the others, with PBEsol's between the rest. Optical permittivities and Born charges are by perturbation theory, which VASP doesn't have for meta-GGAs. So each permittivity that is labelled r²SCAN+rVV10 has that functional's structure and forces, but PBEsol's optical part and Born charges on that structure. For fields of 1 MV/cm, the atoms are relaxed at fixed strain under the field's forces on their zero-field Born charges, with the symmetry that the field leaves. Gaps are on a finer mesh through Γ. A hybrid's is for the r²SCAN+rVV10 structure, as PBEsol's gap there plus the hybrid's change from it on a coarse mesh. The dielectric-dependent hybrid is PBE0 with its share of exact exchange set to 1 over PBEsol's mean optical permittivity there.", "definitions": "Permittivities are relative and at fixed strain, for one domain with classical ions at 0 K, and have no part from moving walls, hopping defects or carriers. a, b and c are the conventional axes of the ideal rutile structure, as this cell deforms them. Where it shears them, values along a, b and c are along the three perpendicular directions that lie nearest to them. A mean is a third of the trace. A numerical range is for every force constant being 0.1 eV/Å² stiffer or softer, and a permittivity is given as over a value where a direction that carries a dipole is too flat to resolve. The permittivity between two fields is the change in electric displacement over the change in field, each applied to the relaxed cell. An axis's soft mode is the lowest transverse vibration that gives at least a tenth of the ions' permittivity along it, or else the one that gives most. Where several give about a tenth, a slight change in the forces can change which that is. A negative frequency is an imaginary one. A polar distortion is one that allows a polarisation which the ions on their ideal sites wouldn't, and may be only a dopant's off-centring. Shifts are from the nearest ideal sites, less the anions' mean shift. Their polarisation has no part from the electrons, and includes that of the atoms that move around a dopant or vacancy, which isn't ferroelectricity. Space groups hold within 0.012 Å, and coordinations are Hoppe's effective ones. A cell's framework is the bonds of the cations on Ti's sites, up to 1.3 times each one's mean length. The cell counts as its phase while it keeps most of the ideal framework's bonds, gains few others, and keeps roughly its shape, so it may be tilted, distorted, or rebuilt around a dopant.", "known_errors": ["Against measurements, where the first method is judged by marks that were set beforehand. In these checks alone, a cell with any polar distortion counts as having a 1/ε of 0, since none of the measured crystals is ferroelectric.", "1/ε of rutile, anatase, SnO₂ and GeO₂ at room temperature, in r²SCAN+rVV10, PBEsol and the LDA: 7 values are off by a mean 27%, 31% and 21%, or with signs −23%, −31% and −19% (mark 20%). That misses.", "1/ε of rutile, titanates and BaZrO₃ under 50 K, in r²SCAN+rVV10, PBEsol and the LDA: 6 values are off by a mean 32%, 49% and 31%, or with signs −27%, −49% and −2.7% (mark 20%). That misses.", "1/ε between undoped oxides or their axes, in r²SCAN+rVV10, PBEsol and the LDA: 20 changes are off by 23%, 24% and 26% of their mean size (mark 50%); the sign is right in 20, 20 and 20 of 20 (mark 80%). That passes. Scored again afterwards, with each polar cell's own permittivity: 20 changes are off by 24%, 26% and 26% of their mean size; the sign is right in 20, 19 and 20 of 20.", "1/ε with doping or alloying, in rutile, perovskites and MgO, where Al in rutile has only a sign, in r²SCAN+rVV10, PBEsol and the LDA: 7 changes are off by 132%, 122% and 136% of their mean size (mark 50%); the sign is right in 8, 5 and 7 of 10 (mark 80%). That misses. Scored again afterwards, with each polar cell's own permittivity: 7 changes are off by 62%, 72% and 63% of their mean size; the sign is right in 8, 6 and 7 of 10.", "SrTiO₃'s permittivity between ±1 MV/cm at room temperature, from a fit that is probably extrapolated, and which of two directions in rutile a field lowers more, in r²SCAN+rVV10, PBEsol and the LDA: 1 value is off by 39%, 54% and 17%, or with signs 39%, 54% and 17% (mark 30%); the sign is right in 1, 1 and 1 of 1 (mark 100%). That misses.", "Undoped oxides' soft modes at room temperature, in r²SCAN+rVV10, PBEsol and the LDA: 11 values are off by a mean 17%, 27% and 15%, or with signs −14%, −27% and −9% (mark 15%). That misses.", "Undoped oxides' lattice constants at room temperature, in r²SCAN+rVV10, PBEsol and the LDA: 12 values are off by a mean 0.2%, 0.3% and 1.2%, or with signs −0.2%, −0.3% and −1.2% (mark 0.5%). That passes.", "Undoped oxides' optical permittivity, which for the first method is PBEsol's on its structure, in r²SCAN+rVV10, PBEsol and the LDA: 7 values are off by a mean 15%, 16% and 15%, or with signs 15%, 16% and 15% (mark 10%). That misses.", "Undoped oxides' gaps, mostly optical ones, in HSE06, the dielectric-dependent hybrid, r²SCAN+rVV10, PBEsol and the LDA: 18 values are off by a mean 8%, 6%, 29%, 42% and 40%, or with signs −2.6%, 3.0%, −29%, −42% and −40% (mark 10%); 11 changes are off by 38%, 20%, 38%, 48% and 43% of their mean size (mark 50%); the sign is right in 10, 11, 10, 9 and 10 of 11 (mark 80%). That passes.", "Undoped rutile TiO₂ is much too soft here. Its permittivity in r²SCAN+rVV10 is about 270 along a and 440 along c, against a measured 90 and 167 at room temperature, and 115 and 251 at 4 K (Samara and Peercy). So it probably turns polar too readily with strain or dopants. In PBEsol even the stress-free crystal distorts, by its vibration at (½, ½, ¼), which the real one doesn't.", "A ferroelectric cell's permittivity is that of one frozen domain. So a dopant or strain that makes it more polar can lower it here, and yet raise it at room temperature, by bringing the Curie point nearer. No such permittivity has a check against measurements.", "A finer k-mesh moved a soft mode's force constant by up to 0.1 eV/Å² in rutile, anatase and SrTiO₃, which is about 3% of a permittivity of 100, and 30% of one of 1,000. Equivalent axes can differ by as much. Four cases were repeated whole on finer meshes, which moved their gaps by under 1%.", "In the first 63 repeats in Quantum ESPRESSO, with other potentials, PBEsol's 1/ε differed by a median 3%. Soft crystals differed more: KTaO₃'s permittivity was about 330 here and 2,500 there, and BaO's 109 and 75.", "A doped cell is one arrangement, and not an average over them. So the arrangement, and the cell's shape, can decide the sign of a change, and of a trend with the share.", "The learned potential slightly favours polar forms. Of the first 135 cells that were searched again from another seed, two ended lower, by 1 and 4 meV per formula unit. "], "doubts": ["Some of these results are doubtful; see the notes after them."], "static_permittivity_along_a_b_c": {"r²SCAN+rVV10": [56.0, 50.7, 71.6], "PBEsol": [52.7, 47.5, 70.8], "LDA": [57.0, 50.1, 74.7]}, "mean_static_permittivity": {"r²SCAN+rVV10": 59.5, "PBEsol": 57.0, "LDA": 60.6}, "principal_static_permittivities": {"r²SCAN+rVV10": [28.9, 68.3, 81.1], "PBEsol": [26.6, 66.6, 77.8], "LDA": [31.7, 70.1, 79.9]}, "optical_permittivity_along_a_b_c": {"PBEsol on the r²SCAN+rVV10 structure": [6.69, 6.57, 7.75], "PBEsol": [6.47, 6.36, 7.58], "LDA": [6.96, 6.8, 7.98]}, "along c (the most polarisable axis in PBEsol)": {"static_permittivity's_numerical_range": {"r²SCAN+rVV10": [69.6, 73.9], "PBEsol": [68.6, 73.2], "LDA": [72.5, 77.1]}, "permittivity_between_fields_of_±1_MV_per_cm": {"r²SCAN+rVV10": 71.0, "PBEsol": 70.5, "LDA": 74.3}, "polarisation_gained_in_each_field_uC_per_cm2": {"r²SCAN+rVV10": [6.14, 6.25], "PBEsol": [6.17, 6.13], "LDA": [6.48, 6.5]}, "energy_stored_in_each_field_J_per_cm3": {"r²SCAN+rVV10": [3.04, 3.12], "PBEsol": [3.08, 3.03], "LDA": [3.23, 3.24]}}, "soft_mode_along_a_b_c_per_cm": {"r²SCAN+rVV10": [193, 193, 108], "PBEsol": [197, 197, 107], "LDA": [123, 204, 107]}, "its_share_of_the_ions'_permittivity": {"r²SCAN+rVV10": [0.16, 0.13, 0.2], "PBEsol": [0.16, 0.21, 0.23], "LDA": [0.1, 0.37, 0.23]}, "the_cell's_lowest_and_highest_optical_vibration_per_cm": {"PBEsol": [56, 3332]}, "gap_eV": {"r²SCAN+rVV10": 1.89, "PBEsol": 1.85, "LDA": 1.47, "HSE06": 2.79, "dielectric-dependent hybrid": 2.72}, "dielectric-dependent_hybrid's_share_of_exact_exchange": 0.143, "space_group": {"r²SCAN+rVV10": "P1, whose arrangement is itself polar", "PBEsol": "P1, whose arrangement is itself polar", "LDA": "P1, whose arrangement is itself polar"}, "a_b_c_A": {"r²SCAN+rVV10": [4.814, 4.681, 3.037], "PBEsol": [4.856, 4.718, 3.023], "LDA": [4.779, 4.601, 3.006]}, "angles_deg": {"r²SCAN+rVV10": [89.5, 89.7, 86.0], "PBEsol": [89.4, 89.6, 85.1], "LDA": [89.6, 89.8, 86.6]}, "volume_per_formula_unit_A3": {"r²SCAN+rVV10": 34.13, "PBEsol": 34.5, "LDA": 32.99}, "mean_polar_shift_of_Ti_along_a_b_c_A": {"r²SCAN+rVV10": [0.059, 0.085, 0.006], "PBEsol": [0.062, 0.09, 0.005], "LDA": [0.053, 0.075, 0.005]}, "polarisation_of_the_ions'_shifts_by_formal_charges_uC_per_cm2": {"r²SCAN+rVV10": 17.9, "PBEsol": 18.6, "LDA": 16.1}, "what_explains_them_in_r²SCAN+rVV10": {"by_element": {"Ti": {"mean_bond_A": 1.932, "shortest_bond_A": 1.83, "coordination": 5.3, "largest_shift_A": 0.34, "mean_PBEsol_born_charge_along_a_b_c_e": [5.7, 5.54, 6.72]}, "Bi": {"mean_bond_A": 2.275, "shortest_bond_A": 2.251, "coordination": 6.0, "largest_shift_A": 0.06, "mean_PBEsol_born_charge_along_a_b_c_e": [5.05, 4.86, 6.06]}, "O": {"largest_shift_A": 0.38, "mean_PBEsol_born_charge_along_a_b_c_e": [-2.84, -2.78, -3.34]}, "H": {"mean_bond_A": 0.978, "shortest_bond_A": 0.978, "coordination": 1.0, "largest_shift_A": 0.21, "mean_PBEsol_born_charge_along_a_b_c_e": [0.45, 0.86, 0.35]}}, "framework's_bonds": {"ideal": 48, "lost": 2, "new": 0}, "valence_edge": {"over_the_mean_potential_at_the_oxygen_cores_eV": 123.38, "elements'_shares": {"O": 0.6, "Bi": 0.25, "Ti": 0.14}}, "conduction_edge": {"over_the_mean_potential_at_the_oxygen_cores_eV": 125.26, "elements'_shares": {"Ti": 0.95, "O": 0.05}}}, "changes": {"from": "rutile TiO₂, stress-free", "1000 over the mean static permittivity": {"r²SCAN+rVV10": 13.7, "PBEsol": 15.4, "LDA": 12.4, "methods_agree_on_the_sign": "yes"}, "the permittivity between fields of ±1 MV/cm along the most polarisable axis": {"r²SCAN+rVV10": -233.0, "PBEsol": -344.5, "LDA": -197.7, "methods_agree_on_the_sign": "yes"}, "the gap, in eV": {"r²SCAN+rVV10": -0.32, "PBEsol": -0.02, "LDA": -0.37, "HSE06": -0.61, "dielectric-dependent hybrid": -0.28, "methods_agree_on_the_sign": "too close to tell"}}, "r²SCAN+rVV10_structure": {"cell_A": [[4.976, 4.841, 0.03], [4.645, -4.514, -0.007], [-4.826, -0.188, -6.086]], "fractional_positions": {"Ti": "0.4042 0.8791 0.7645; 0.1335 0.6257 0.2544; 0.8645 0.3595 0.7302; 0.6315 0.1197 0.2501; 0.0345 0.9946 0.9861; 0.7927 0.7441 0.4966; 0.4587 0.5011 0.0156", "Bi": "0.2532 0.2547 0.5018", "O": "0.3970 0.1889 0.7980; 0.3784 0.6087 0.8039; 0.0550 0.7515 0.4939; 0.4216 0.7394 0.5048; 0.0806 0.3106 0.1936; 0.1095 0.8921 0.2016; 0.1881 0.4886 0.0007; 0.8670 0.0634 0.7381; 0.8842 0.6757 0.7403; 0.5765 0.2591 0.5004; 0.9257 0.2367 0.4985; 0.6363 0.4341 0.2622; 0.3101 0.0159 0.0119; 0.6883 0.9844 0.0090; 0.6188 0.8221 0.2623; 0.7939 0.5255 0.9904", "H": "0.7680 0.6749 0.9912"}}, "notes_on_the_results": {"doubts": ["In r²SCAN+rVV10, PBEsol and the LDA the cell is polar, so its permittivity may be a frozen ferroelectric's, and far from that at room temperature."]}, "run_times": ["a search with the learned potential PET-MAD, 2 runs (25 atoms): 166 s each on 16 vCPUs (AMD EPYC).", "a search with the learned potential PET-MAD, 2 runs (25 atoms): 217 to 295 s each on 32 vCPUs (AMD EPYC).", "PBEsol relaxation in VASP, 10 runs (25 atoms): 182 to 501 s each on 16 vCPUs (AMD EPYC, Intel Xeon).", "PBEsol forces on displaced atoms in VASP, 18 runs (25 atoms): 849 to 1,902 s each on 16 vCPUs (AMD EPYC, Intel Xeon).", "r²SCAN+rVV10 relaxation in VASP, 4 runs (25 atoms): 655 to 1,463 s each on 16 vCPUs (AMD EPYC, Intel Xeon).", "PBEsol permittivity and Born charges by perturbation theory in VASP, 3 runs (25 atoms): 945 to 1,256 s each on 16 vCPUs (AMD EPYC).", "r²SCAN+rVV10 forces on displaced atoms in VASP, 16 runs (25 atoms): 499 to 1,584 s each on 16 vCPUs (AMD EPYC, Intel Xeon).", "r²SCAN+rVV10 relaxation under constant forces in VASP, 2 runs (25 atoms): 1,570 to 2,162 s each on 16 vCPUs (AMD EPYC).", "r²SCAN+rVV10 levels on a fine mesh in VASP (25 atoms): 633 s on 16 vCPUs (AMD EPYC).", "PBEsol relaxation under constant forces in VASP, 2 runs (25 atoms): 263 to 563 s each on 16 vCPUs (AMD EPYC, Intel Xeon).", "PBEsol levels on a fine mesh in VASP, 3 runs (25 atoms): 279 to 290 s each on 16 vCPUs (AMD EPYC).", "LDA relaxation in VASP, 2 runs (25 atoms): 357 to 667 s each on 16 vCPUs (AMD EPYC).", "LDA forces on displaced atoms in VASP, 8 runs (25 atoms): 172 to 966 s each on 16 vCPUs (AMD EPYC, Intel Xeon).", "LDA permittivity and Born charges by perturbation theory in VASP (25 atoms): 1,091 s on 16 vCPUs (AMD EPYC).", "LDA relaxation under constant forces in VASP, 2 runs (25 atoms): 286 to 482 s each on 16 vCPUs (AMD EPYC).", "LDA levels on a fine mesh in VASP (25 atoms): 254 s on 16 vCPUs (AMD EPYC).", "HSE06 single point in VASP, 2 runs (25 atoms): 677 to 812 s each on 32 vCPUs (Intel Xeon).", "dielectric-dependent hybrid single point in VASP (25 atoms): 625 s on 32 vCPUs (AMD EPYC)."]}